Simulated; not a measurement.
{"material": "amorphous Fe₅₃Co₃₆Nb₁₁", "nominal_atomic_percent": {"Co": 36.0, "Fe": 53.0, "Nb": 11.0}, "how_its_cells_were_made": "The learned potential PET-OMat-S 1.0 cooled 4 melts of about 100 atoms (starting temperature 1700 to 1800 K) at 13 to 43 K/ps, with its pressure corrected to DFT's, to 45% of their starting temperature, and then to 300 K in a few ps. VASP, in r²SCAN at one k-point, with collinear spin from a ferromagnetic start, then relaxed each glass's atoms and volume at 0 K. So fast a quench leaves more disorder than a real glass has, and the composition may really crystallise or unmix.", "cell": "Number 2 of 4. One cell's values scatter about the glass's.", "atoms_in_the_cell": {"Co": 37, "Fe": 54, "Nb": 11}, "structure": {"method": "A learned potential's quench, relaxed in r²SCAN by VASP.", "cubic_cell_side_angstrom": 10.77, "positions_angstrom": {"Co": [[7.54, 0.17, 6.41], [10.07, 6.74, 6.95], [8.85, 8.87, 6.92], [3.71, 6.16, 9.08], [7.97, 2.08, 7.68], [7.35, 2.46, 5.39], [7.44, 4.7, 4.52], [6.19, 9.38, 2.95], [7.36, 9.16, 4.96], [2.41, 2.99, 3.44], [3.27, 1.03, 5.15], [4.41, 8.64, 1.02], [6.69, 7.4, 1.35], [5.36, 5.62, 4.92], [10.28, 1.71, 9.96], [10.76, 2.73, 7.89], [10.71, 10.51, 2.49], [10.45, 6.74, 10.5], [5.78, 0.05, 8.65], [0.68, 3.46, 5.38], [3.9, 1.94, 9.0], [0.41, 5.93, 1.76], [4.58, 0.07, 1.67], [1.78, 5.55, 10.26], [0.15, 3.66, 2.73], [6.63, 4.28, 6.99], [1.62, 9.59, 8.33], [9.2, 7.03, 2.2], [1.59, 5.24, 3.62], [10.0, 5.56, 4.23], [2.46, 2.5, 7.17], [10.74, 8.59, 1.12], [8.19, 5.66, 0.15], [3.4, 6.44, 6.71], [3.57, 10.33, 10.03], [2.19, 9.75, 1.66], [1.45, 10.21, 4.38]], "Fe": [[7.94, 9.7, 9.04], [4.21, 4.21, 7.93], [8.51, 8.16, 0.12], [8.67, 4.71, 2.34], [9.25, 3.11, 4.17], [6.16, 5.05, 2.09], [10.37, 5.27, 8.77], [4.36, 6.35, 0.57], [6.96, 0.81, 1.78], [9.83, 10.15, 5.01], [5.24, 3.32, 4.39], [3.37, 0.2, 7.48], [4.95, 7.13, 2.91], [2.58, 7.01, 2.02], [4.73, 2.5, 2.13], [6.0, 7.81, 9.85], [1.57, 1.09, 8.91], [5.18, 10.16, 6.01], [9.96, 0.08, 8.0], [1.8, 3.34, 9.61], [7.1, 2.83, 3.0], [2.11, 4.07, 1.34], [8.27, 0.71, 3.89], [8.33, 3.98, 9.1], [1.11, 0.65, 6.42], [1.55, 4.73, 7.56], [5.39, 1.35, 10.72], [0.75, 1.69, 1.27], [2.92, 1.52, 0.44], [0.86, 10.4, 10.58], [7.1, 3.37, 0.62], [0.39, 8.84, 6.44], [6.57, 8.69, 7.4], [6.12, 2.96, 9.0], [2.73, 8.89, 6.01], [6.5, 9.77, 0.34], [9.29, 10.45, 0.42], [7.29, 7.0, 3.65], [9.62, 1.63, 6.02], [5.64, 6.36, 7.5], [10.29, 8.64, 9.11], [3.91, 4.9, 2.87], [8.58, 9.26, 2.62], [9.19, 1.99, 1.88], [1.5, 7.15, 8.09], [2.72, 0.9, 2.86], [1.15, 6.33, 5.68], [6.14, 5.33, 9.72], [0.4, 1.54, 3.97], [3.15, 6.83, 4.44], [5.28, 7.87, 5.42], [5.53, 0.85, 3.98], [9.39, 7.72, 4.81], [7.6, 6.7, 6.04]], "Nb": [[3.19, 4.22, 5.49], [2.14, 8.08, 10.46], [8.15, 6.81, 8.57], [4.29, 3.87, 10.74], [5.26, 1.91, 6.72], [10.25, 3.94, 0.22], [3.73, 9.34, 3.64], [7.86, 1.36, 10.07], [9.22, 4.38, 6.57], [4.12, 8.54, 8.15], [0.76, 8.01, 3.56]]}}, "density": {"method": "The volume that VASP's r²SCAN gave after the learned potential's quench.", "known_error": "Against 31 measured amorphous metals it was 3% high on average, and its root-mean-square error in a change was 9%.", "g_per_cm3": 8.26}}